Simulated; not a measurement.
{"formula": "PdCl3", "space_group": "C2/c", "property": "electric field gradients and quadrupole couplings", "method": {"name": "r²SCAN", "program": "dft", "known_error": "In our tests on 74 crystals, 83 quadrupole couplings of various elements lay typically 10% from the measured ones, and within 25% four times in five, though small ones can be far off."}, "notes": ["The gradients are for atoms at rest. Vzz is the tensor's principal value of largest size. A coupling is the size of eQVzz/h, for the isotope's tabulated quadrupole moment Q (Stone, IAEA, INDC(NDS)-0833, 2021). A site's number counts its element's sites in the structure's order."], "caution": "Some of these results are doubtful; see the notes after them.", "values": {"sites": {"Pd1": {"Vzz_1e21_V_per_m2": null}, "Pd2": {"Vzz_1e21_V_per_m2": null}, "Cl1": {"Vzz_1e21_V_per_m2": -21.9, "asymmetry": 0.35, "Vzz_axis": "at 90° to its shortest bond (to Pd)", "isotope": "35Cl", "quadrupole_coupling_size_MHz": 43.4, "highest_NQR_line_MHz": 22.1}, "Cl2": {"Vzz_1e21_V_per_m2": 37.4, "asymmetry": 0.04, "Vzz_axis": "towards a neighbouring Pd", "isotope": "35Cl", "quadrupole_coupling_size_MHz": 74.0, "highest_NQR_line_MHz": 37.0}, "Cl3": {"Vzz_1e21_V_per_m2": -23.4, "asymmetry": 0.33, "Vzz_axis": "at 90° to its shortest bond (to Pd)", "isotope": "35Cl", "quadrupole_coupling_size_MHz": 46.3, "highest_NQR_line_MHz": 23.6}}}, "structure": {"cell": {"a": 6.195, "b": 10.49, "c": 11.597, "beta": 100.83}, "sites": [["Pd", "4c", 0.25, 0.25, 0], ["Pd", "4e", 0, 0.5854, 0.25], ["Cl", "8f", 0.097, 0.2504, 0.6188], ["Cl", "8f", 0.124, 0.4283, 0.1369], ["Cl", "8f", 0.1561, 0.0924, 0.1237]], "relaxed_in": "r²SCAN", "starting_structure": "a guess, made by putting other elements into another crystal's structure, and relaxing or resizing it with learned potentials"}, "ground_state": {"method": "r²SCAN", "program": "dft", "energy_above_hull_meV_per_atom": 0, "magnetic_order": "none"}, "notes_on_the_results": {"notes": ["In 10²¹ V/m², Vzz comes out as −14.1 (asymmetry 0.11) at Pd1 and +4.49 (asymmetry 0.22) at Pd2. That isn't given as a value, since it's what is left of large parts that cancel, on which our codes have disagreed.", "By Löwdin's projections, Cl1's p orbital along the axis of Vzz holds 1.98 electrons, and the two across it 1.65 each on average; Cl2's p orbital along the axis of Vzz holds 1.41 electrons, and the two across it 1.98 each on average; Cl3's p orbital along the axis of Vzz holds 1.98 electrons, and the two across it 1.63 each on average. These counts move charge from anions to cations, so they compare only between sites with like neighbours, and to about 0.03 electron. In our tests such counts followed large changes of a gradient, but not always those of about 10%.", "The remaining notes are on the crystal's structure and ground state.", "In our tests on compounds of Rh, Ir, Pd, Pt or Au with oxygen or a halogen, so narrow a gap in r²SCAN was typically 45 to 65% narrower than HSE06's, which may itself be too wide."]}, "run_times": {"this_property": ["r²SCAN single point with electric field gradients (16 atoms, 108 k-points): 12 s on 16 vCPUs (Intel Xeon).", "r²SCAN single point (16 atoms, 108 k-points): 18 s on 16 vCPUs (Intel Xeon).", "Together these used 8.0 vCPU-minutes."]}}